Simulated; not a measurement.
{"formula": "BaZrS3", "space_group": "Pnma", "property": "point defect", "of": {"defect": "interstitial H"}, "method": {"name": "HSE06 supercell at one k-point, with the atoms held where r²SCAN+rVV10 left them after a search in PBEsol, and corrected for its size", "program": "VASP 6.6.1, with our DFT code for the band gap and the permittivities, and pydefect 0.10.1 for the correction", "known_error": "Hydrogen's levels were 0.09 eV from measured ones on average in eight semiconductors."}, "notes": ["Charges from +1 to −1 were calculated, in a supercell of 60 atoms whose images lie 10.0 Å apart. There, at one mean-value k-point, away from Γ, VASP relaxed twelve defect structures with PBEsol, and then, with r²SCAN+rVV10, the best at each charge that the defect held. A relaxation stops, often at its first step in the second functional, once it is predicted to gain under 4 meV more in the first or 8 meV in the second, and that gain is counted. One that runs out of steps may have up to 50 meV left. The size correction (after Kumagai and Oba) uses a static permittivity of 59 to 66 by axis.", "Only its likeliest places were calculated, so a lower one may have been missed. Only the nearest neighbours are listed, so longer bonds may be left out.", "A shallow level's depth isn't the hybrid's own, since the model takes its mass and permittivity from the study in r²SCAN.", "The remaining notes are on the crystal's structure and ground state.", "The gap in r²SCAN+rVV10 is typically 20 to 30% too narrow, by our tests."], "caution": "Some of these results are doubtful; see the notes after them.", "values": {"host_band_gap_eV": 1.81, "stable_charges": [1, 0], "transition_levels": [{"charges": "+1/0", "above_valence_band_eV": 1.81, "below_conduction_band_eV": 0.0, "kind": "shallow donor"}]}, "structure": {"cell": {"a": 7.098, "b": 9.993, "c": 7.011}, "sites": [["Ba", "4c", 0.0467, 0.25, 0.4902], ["Zr", "4a", 0, 0, 0], ["S", "4c", 0.4951, 0.25, 0.5633], ["S", "8d", 0.2105, 0.533, 0.7105]], "relaxed_in": "r²SCAN+rVV10", "starting_structure": "a calculated one from the Materials Project"}, "ground_state": {"method": "r²SCAN+rVV10", "program": "our DFT code", "energy_above_hull_meV_per_atom": 0, "magnetic_order": "none"}, "notes_on_the_results": {"notes": ["VASP then ran HSE06 on two of the defect's structures and on the perfect cell, with the atoms held. Those are the states that were stable in r²SCAN or might become so, and the hybrid hasn't tested any other charge. The valence-band top is the perfect cell's highest level, moved by r²SCAN's step from its k-point to the true top, and the gap of 1.8 eV is HSE06's by our DFT code.", "As the Fermi level rises through the gap, the defect's charge goes from +1 to 0. (+1/0) is shallow: no deeper state of its electron was found, and a hydrogen-like model with a calculated band mass of 0.36 free-electron masses binds it by under 0.01 eV. No negative state was found to be stable in the gap.", "Counting from the valence-band top, the study from r²SCAN+rVV10's energies, in the same gap, has (+1/0) shallow, under 0.01 eV from the conduction-band bottom by a hydrogen-like model.", "At a charge of +1, it has 1 S at 1.39 Å.", "In HSE06 some of the charge is in a band at a charge of 0, so that state is left out.", "These further numbers aren't settled. A state at a charge of 0 isn't counted, since some of the charge is in a band. If it is counted, then by HSE06's own states, at +1 and 0, (+1/0) lies 0.39 eV inside the conduction band. The energy of so spread an electron depends on the cell. At its one k-point, the perfect crystal's lowest empty level lies 0.52 eV above the conduction-band bottom, and the electron gains up to 0.09 eV by exchange with itself."]}, "run_times": {"this_property": ["Our DFT code, r²SCAN single point, 2 runs (20 atoms): 14 s (24 k-points) and 29 s (90 k-points) on 4 vCPUs (Intel Xeon 6975P-C).", "Our DFT code, r²SCAN single point with band energies, 4 runs (20 atoms): from 12 s (32 k-points, bands at 4 k-points) to 36 s (24 k-points, bands at 57 k-points) on 4 vCPUs, summing to 1.8 min.", "Our DFT code, HSE06 single point with band energies (20 atoms, 32 k-points, bands at 4 k-points): 2.2 min on 32 vCPUs (AMD EPYC).", "Our DFT code, r²SCAN DFPT Γ-point phonons, permittivity and Born charges with their ground state (20 atoms, 72 k-points, further k-points of its own for the field's response): 2.7 min on 16 vCPUs (AMD EPYC).", "pydefect, finite-size charge corrections, 14 runs: 2 to 3 s each on 4 vCPUs (AMD EPYC), summing to 34 s.", "Its runs, timed or not, include those on the perfect crystal, and the semilocal search for the defect's structures."]}}